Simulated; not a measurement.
{"formula": "Au6Zn", "space_group": "P4/mmm", "property": "relaxed structure and formation energy", "method": {"name": "r²SCAN", "program": "dft", "known_error": "On alloys and other crystals with few anions or none in our tests, it missed measured formation enthalpies by 0.05 eV per atom and volumes by 1.5% on average. Its competing phases and elements may have used any of our builds. Put on one zero, their energies agreed within 0.13 meV per atom in nine of ten, but about one magnetic run in fifty ended in another state."}, "notes": ["A learned potential took the relaxation's first steps, and DFT finished it. No distortion of lower symmetry was looked for, except any that an order of spins or orbitals brings, so the crystal may be unstable against one.", "The values with spin–orbit coupling rest on a further run, with no atom moved. All the others leave it out.", "The hull is built from a list of measured and predicted phases of these elements, in the same method. Most of those were relaxed by a learned potential and then loosely by DFT, which in a few left the potential's cell as it was.", "In our tests the cohesive energies of 22 transition metals missed by 0.4 eV per atom on average, and a compound carries its elements' errors in proportion.", "The states at the Fermi level are averaged over about 0.1 eV.", "A label such as Au1 counts that element's sites, in the structure's order.", "The formation energy is relative to fcc Au and hcp Zn."], "caution": "Some of these results are doubtful; see the notes after them.", "structure": {"cell": {"a": 3.992, "c": 8.071}, "sites": [["Au", "1a", 0, 0, 0], ["Au", "1d", 0.5, 0.5, 0.5], ["Au", "4i", 0, 0.5, 0.2454], ["Zn", "1b", 0, 0, 0.5]], "relaxed_in": "r²SCAN", "before_relaxation": {"source": "a calculated one from the Alexandria database", "space_group": "P4/mmm", "cell": {"a": 4.044, "c": 8.146}, "sites": [["Au", "1a", 0, 0, 0], ["Au", "1d", 0.5, 0.5, 0.5], ["Au", "4i", 0, 0.5, 0.2458], ["Zn", "1b", 0, 0, 0.5]]}}, "values": {"formation_energy_eV_per_atom": -0.016, "energy_above_hull_meV_per_atom": 70, "cohesive_energy_eV_per_atom": 3.16, "band_gap_eV": 0.0, "states_at_fermi_level_per_eV_per_atom": 0.25, "unenhanced_sommerfeld_coefficient_mJ_per_K2_per_mol_of_atoms": 0.6, "density_g_per_cm3": 16.1, "volume_Å3_per_atom": 18.38, "magnetic_order": "none", "formation_energy_with_spin_orbit_eV_per_atom": -0.02, "band_gap_with_spin_orbit_eV": 0.0, "states_at_fermi_level_with_spin_orbit_per_eV_per_atom": 0.27, "dimensions_of_bonding": 3, "is_polar": false, "nearest_neighbours_Å": {"Au–Au": 2.81, "Au–Zn": 2.82}, "neighbours": {"Au1": "8 Au at 2.81 Å [distorted cube]", "Au2": "4 Zn at 2.82 Å and 8 Au at 2.86 Å [cuboctahedron]", "Au3": "8 Au (2 at 2.81, 4 at 2.82 and 2 at 2.86 Å) and 2 Zn at 2.86 Å", "Zn": "12 Au (4 at 2.82 and 8 at 2.86 Å) [cuboctahedron]"}, "shortest_distances_of_other_pairs_Å": {"Zn–Zn": 3.99}, "lowest_mixture_of_other_formulas": [{"formula": "Au3Zn", "space_group": "Cmce", "share_of_atoms": 0.571, "formation_energy_eV_per_atom": -0.149, "structure_is_from": "the Materials Project"}, {"formula": "Au", "share_of_atoms": 0.429}], "energy_above_that_mixture_meV_per_atom": 70}, "notes_on_the_results": {"notes": ["Another structure of this formula, one from Alexandria in space group R-3m, lies 26 meV per atom below the crystal. That structure has a formation energy of −0.041 eV per atom and 17.2 Å³ per atom, and is listed with 7 atoms in its primitive cell. On its own mesh of k-points, that structure's gap is zero in r²SCAN.", "No lower state came from starting with parallel spins."]}, "run_times": {"relaxation_and_ground_state": ["The learned potential PET-MAD, first guess at the structure, which DFT may not use (7 atoms): 16 s on 4 vCPUs (AMD EPYC).", "r²SCAN single point, 5 runs (7 atoms): from 9 s (294 k-points, light settings) to 18 s (294 k-points, spin-polarised, light settings) on 4 vCPUs (Intel Xeon), summing to 65 s.", "r²SCAN relaxation (7 atoms, 294 k-points, 5 steps): 19 s on 4 vCPUs (Intel Xeon).", "r²SCAN single point with band energies (7 atoms, 384 k-points, bands at 164 k-points): 18 s on 4 vCPUs (Intel Xeon).", "r²SCAN single point with density of states (7 atoms, 144 k-points, 1,152-point k-mesh for the density of states): 17 s on 4 vCPUs (Intel Xeon).", "r²SCAN+SOC single point with density of states (7 atoms, 144 k-points, 1,152-point k-mesh for the density of states): 22 s on 16 vCPUs (Intel Xeon).", "Together these used 15 vCPU-minutes."]}}